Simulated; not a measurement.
{"formula": "TiAuAl", "space_group": "P6_3/mmc", "property": "plasma frequency and Fermi velocity", "method": {"name": "r²SCAN", "program": "The DFT code and BoltzTraP2 26.3.1", "known_error": "In our tests on 28 metals, its plasma frequencies missed the measured ones by 13% in the median and were mostly too high, most of all in the magnets Fe and FeSn, at 1.7 and 2.6 times the measured."}, "notes": ["BoltzTraP2 interpolated the bands from 1221 irreducible k-points. The sums over the Fermi surface are at 300 K, without spin–orbit coupling, averaged over magnetic domains. The plasma frequency is Drude's, unscreened. All electrons are taken to have one mean free path λ, which isn't calculated. Correlations that make electrons heavier are left out.", "These are the figures of the magnetic order that is given, and can change much with that order.", "The remaining notes are on the crystal's structure and ground state.", "r²SCAN can give a metal moments that are too large, or that the real one lacks, and can choose the wrong order."], "caution": "The crystal's structure or ground state is in some doubt; see the notes after the results.", "structure": {"cell": {"a": 4.406, "c": 5.844}, "sites": [["Ti", "2a", 0, 0, 0], ["Au", "2c", "1/3", "2/3", 0.25], ["Al", "2d", "1/3", "2/3", 0.75]], "relaxed_in": "r²SCAN", "starting_structure": "a calculated one from the Materials Project"}, "values": {"plasma_frequency_eV": 2.82, "rms_fermi_velocity_1e5_m_per_s": 3.02, "resistivity_times_mean_free_path_1e-16_ohm_m2": 20.5, "lowest_plasma_frequency_eV": 2.21, "highest_plasma_frequency_eV": 3.76, "resistivity_times_mean_free_path_along_best_axis_1e-16_ohm_m2": 12.3, "resistivity_times_mean_free_path_along_worst_axis_1e-16_ohm_m2": 30.7}, "ground_state": {"method": "r²SCAN", "program": "dft", "energy_above_hull_meV_per_atom": 0, "magnetic_order": "antiferromagnetic"}, "notes_on_the_results": {"notes": ["The plasma frequency is 2.21 eV in the ab plane and 3.76 along c, with a root mean square of 2.82.", "The resistivity times λ is 30.7 × 10⁻¹⁶ Ω m² in the ab plane and 12.3 along c, with a harmonic mean of 20.5.", "The remaining notes are on the crystal's structure and ground state.", "A non-collinear magnetic order, of which none was calculated, is likely to be lower.", "In its magnetic order, a distortion strains the crystal by up to 0.2%, which is averaged out in the structure that is given."]}, "run_times": {"this_property": ["r²SCAN single point with band energies, 8 runs (12 atoms, 648 k-points, spin-polarised): from 34 s (bands at 320 k-points) to 92 s (bands at 611 k-points) on 16 vCPUs, summing to 9.2 min.", "BoltzTraP2, band interpolation and Boltzmann transport, 4 runs (12 atoms, 16 bands): from 4 s (192 irreducible k-points) to 12 s (1,221 irreducible k-points) on 4 vCPUs, summing to 28 s.", "Together these used 2.5 vCPU-hours."]}}